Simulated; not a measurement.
{"film": "amorphous silicon oxycarbide with 9% C and no H", "gas": "N₂", "method": "Plane-wave PAW DFT in VASP 6.6.1, at Γ, in fixed periodic cells with one neutral molecule or atom of the gas. The learned potential PET-MAD-S 1.6, with D3, proposed the sites and paths, and chose the optimiser's steps. Any structure here was then relaxed on r²SCAN+rVV10's own forces, with a cutoff of 400 eV and VASP's standard PAW datasets for most non-metals. Those settings also gave the vibrations, and leave multiple bonds such as N₂'s about 1% too long. Energies are single points at those structures, with more accurate datasets and a cutoff of 600 eV, in r²SCAN+rVV10, rev-vdW-DF2, PBE0-D3(BJ) and r²SCAN. The last lacks long-range dispersion, and any of them may prefer another site or path than the first's. Spin is assumed to be absent. Energies have no zero-point or thermal term, unless they say so.", "cells": "The film is modelled by 5 periodic cells, with no surface, which were chosen from 12 for a low energy and a wide gap. Each was built from chosen groups, with no dangling bond, by Wooten, Winer and Weaire's bond switching on our own rough springs, at a chosen 2.3 g/cm³, so its chemistry is assumed, and a deposited film has more defects. The learned potential PET-MAD-S 1.6 then relaxed each, with or without a brief anneal, and kept whichever of 50 or more local disturbances lowered it, and r²SCAN+rVV10 relaxed it to zero stress. This case tried 5 of them, with their atoms relaxed again in VASP.", "check_against_measurements": "This case has no verdict of its own. r²SCAN+rVV10's medians, with zero-point energy, were compared with measurements by marks that were set beforehand. Plain, melt-quenched amorphous SiO₂ passes, against silica glass. For He, Ne, H₂, O₂, Ar and N₂ the barriers to diffusion are off by 0.11 eV (14%) on average, and the permeabilities, at 200 to 1,000 °C, by a factor of 5. With Kr too, the permeabilities' activation energies are off by 0.16 eV (19%). Ar's barriers are too high, and O₂'s and N₂'s too low. SiO₂ of ordinary density that was built by bond switching is too open: its permeabilities are about 30 times too high, and their activation energies just miss their mark of 25%. A looser set of four barriers to diffusion, whose real films may differ from these cells, is off by 44%, and misses its mark of 35%. He's in amorphous ZrSiO₄ is within 1%, and water's is too low by under 10% in SiO₂ and by about a quarter in porous SiCOH, but H₂'s in hydrogenated carbon is six times too high. Against membranes that probably have pores or defects, with no mark, the activation energies of He and H₂ in SiC:H are six to eight times too high, and in the most methylated SiCOH, He's is about 20% too high and CO₂'s a third of the measured one. So a deposited film may pass a gas far more easily than these cells do.", "known_errors": "These are of the barrier to permeation in r²SCAN+rVV10, with percentages of the values' mean size. A case's cells scatter by 0.42 eV (37%) on average, as a standard deviation, so a median of five is itself rough. In cells of 22 films, nearly all of light elements, eight k-points or single points in a second code (our DFT code) each moved it by under 0.01 eV (under 1%) on average. Relaxing at the final settings moved it by 0.02 eV (1%), mostly through one cell that fell by a fifth. In the learned potential, eight copies of the cell with one molecule lowered it by 0.04 eV (3%) on average, and by up to 0.12 eV, in the 20 that converged. A harder search from another seed gave the same value, to 0.03 eV, in 24 of 28 cells, a lower one in two, a higher one in one, and no path in one. ", "film_alone": {"atoms_in_a_cell": {"Si": 42, "C": 10, "O": 64}, "density_g_per_cm3": 2.39, "median_gap_at_Γ_eV": {"r²SCAN+rVV10": 5.06, "rev-vdW-DF2": 4.44, "PBE0-D3(BJ)": 6.71, "r²SCAN": 5.12}}, "definitions": "A cell's path is the lowest that was found on which the gas can go on without end, in any one direction, through the periodic film. A window is a narrow place between two voids, and a top is a maximum of the energy along a path. The barrier to permeation is the highest top's energy minus the free gas's, and is negative where the whole path lies below that. The barrier to diffusion is that top's energy minus the cell's lowest site's, for a gas that has come to equilibrium among the sites. The gas has to stay whole, with no new covalent bond, though it may bind to a metal's ion, and H₂O, NH₃, HF and H₂ to any cation. Nothing here includes pinholes, cracks, grain boundaries, pores wider than a cell or transport after a reaction, any of which can carry far more in a real film. The potential searched the windows, dropping any hop in which the gas reacts, and it alone shows that a path joins up. DFT converged those of its tops that could be the highest, and their rivals, and then relaxed to both sides of the highest. A ring is a loop of the film's bonds at that top. The gas is followed in straight lines from the top to the minima on both sides, and may cross the smallest ring well before or after the top, which counts only if that ring is still whole. A larger ring is also named if one was found around the gas at the top. A top's lowest vibration is taken for the one along the path, and is left out. The gas's vibrations are harmonic, with the film held. One whose force constant is negative or under 0.05 eV/Å² is listed as soft, and is raised to that wherever it's used. The film's strain energy is that of its atoms as they stand, with the gas taken away, minus the relaxed film's. Two of the film's atoms count as bonded up to 0.33 Å beyond their covalent radii's sum, but not a metal to a metal, Si or Ge, nor two cations that only share an edge. A bond is listed as broken or made only if their distance also changes by more than 0.5 Å.", "cells_with_a_value": 5, "doubts": ["Some of these results are doubtful; see the notes after them."], "median_barrier_to_permeation_eV": {"r²SCAN+rVV10": 0.61, "rev-vdW-DF2": 0.78, "PBE0-D3(BJ)": 0.62, "r²SCAN": 0.86}, "methods_with_dispersion_agree_on_that": {"on_the_sign": true, "spread_eV": 0.17, "as_a_percent_of_r²SCAN+rVV10's": 28}, "median_barrier_to_diffusion_eV": {"r²SCAN+rVV10": 0.92, "rev-vdW-DF2": 1.09, "PBE0-D3(BJ)": 0.94, "r²SCAN": 0.95}, "r²SCAN+rVV10's_medians_with_the_gas's_zero-point_energy_eV": {"permeation": 0.66, "diffusion": 0.95}, "rough_permeability": {"about": "By transition-state theory at each cell's highest top alone: (kT/h) × (q_top/q_gas) × exp(−E/kT) × L²/(3V) ÷ RT. E is the barrier to permeation with no zero-point energy, L the path's repeat and V the cell's volume. q_top is the partition function of the gas's vibrations there, less the lowest, and q_gas the free ideal gas's in a unit volume, both from the bottoms of their wells. Every method takes r²SCAN+rVV10's vibrations. For a dilute gas, the flux through a film is this times the difference in pressure, divided by the thickness. It leaves out other paths and tops, tunnelling, the film's own motion and any change in the film on heating. It's therefore uncertain by a power of ten at best, and by many where the barrier is high, the film is cold or the cells differ.", "median_log10_of_mol_per_m_s_Pa": {"25 °C": {"r²SCAN+rVV10": -26.3, "rev-vdW-DF2": -29.0, "PBE0-D3(BJ)": -26.4, "r²SCAN": -30.4}, "200 °C": {"r²SCAN+rVV10": -22.1, "rev-vdW-DF2": -23.8, "PBE0-D3(BJ)": -22.2, "r²SCAN": -24.7}, "400 °C": {"r²SCAN+rVV10": -19.9, "rev-vdW-DF2": -21.1, "PBE0-D3(BJ)": -20.0, "r²SCAN": -21.8}, "900 °C": {"r²SCAN+rVV10": -17.6, "rev-vdW-DF2": -18.3, "PBE0-D3(BJ)": -17.6, "r²SCAN": -18.6}}, "r²SCAN+rVV10's_in_each_cell": {"25 °C": [-64.1, -13.2, -21.1, -29.7, -26.3], "200 °C": [-46.1, -13.5, -18.8, -24.4, -22.1], "400 °C": [-37.0, -13.6, -17.6, -21.7, -19.9], "900 °C": [-27.7, -13.6, -16.3, -18.7, -17.6]}}, "by_cell": {"cell 1": {"search": "The potential tried 71 windows and relaxed 11 hops among 21 sites, in 16,735 force calls. The path repeats after 11.7 Å. DFT was run at 1 of its 3 tops, and at 0 of rival paths.", "highest_top": {"energy_above_the_free_gas_eV": {"r²SCAN+rVV10": 2.81, "rev-vdW-DF2": 2.89, "PBE0-D3(BJ)": 2.85, "r²SCAN": 3.12}, "r²SCAN+rVV10": {"it_is": "a converged saddle", "zero-point_energy_above_the_free_gas's_eV": 0.07, "gas's_wavenumbers_per_cm": [140, 320, 340, 380, 2470], "gas's_bonds_Å": [1.113], "nearest_contacts_Å": "N···O 2.29, N···O 2.39, N···O 2.43, N···O 2.44, N···O 2.57, N···Si 2.78", "gas's_Bader_charge": -0.06, "from_its_centre_to_the_untouched_film's_nearest_atom_Å": 1.73, "film's_largest_move_Å": "O 0.69", "film's_strain_energy_eV": 1.05, "film's_bonds_changed": "none", "gas's_atoms_from_its_centre_Å": "N -0.01 -0.48 -0.28; N 0.01 0.48 0.28", "film's_atoms_within_4_Å_of_that_centre": "O 0.91 0.90 -2.00; O 1.11 -1.20 1.76; O -2.20 -0.63 -0.97; O 2.57 0.40 0.07; Si -0.41 -1.31 2.36; O -1.78 2.04 0.74; Si 2.23 1.32 -1.19; Si 2.57 -0.66 1.28; C -2.25 -0.75 1.75; Si -0.17 1.88 -2.65; Si -2.93 -1.48 0.21; Si -2.69 1.07 1.66; O -0.33 -3.27 -0.88; O -1.46 0.93 -3.02; Si -2.73 0.38 -2.13; O 2.13 2.83 -0.69; O -0.26 -0.21 3.60; Si -2.12 2.94 -0.57; C -0.59 3.35 -1.50; Si 0.11 -3.84 0.58; O 3.38 -1.94 0.75; C -0.57 -3.22 2.26"}}, "barrier_to_diffusion_eV": {"r²SCAN+rVV10": 3.12, "rev-vdW-DF2": 3.2, "PBE0-D3(BJ)": 3.18, "r²SCAN": 3.21}, "the_step_across_that_top_in_r²SCAN+rVV10": {"gas's_move_Å": 8.2, "film's_largest_move_Å": 0.0, "smallest_ring_found_that_the_gas_passes_through": "Si₆CO₅", "top_above_the_minima_on_its_two_sides,_at_the_relaxations'_settings_eV": [3.11, 3.06]}}, "cell 2": {"search": "The potential tried 62 windows and relaxed 16 hops among 52 sites, in 10,235 force calls. The path repeats after 11.6 Å. DFT was run at 4 of its 5 tops, and at 0 of rival paths.", "highest_top": {"energy_above_the_free_gas_eV": {"r²SCAN+rVV10": -0.11, "rev-vdW-DF2": -0.04, "PBE0-D3(BJ)": -0.1, "r²SCAN": 0.09}, "r²SCAN+rVV10": {"it_is": "the highest of a few structures that were relaxed across the path, as no saddle converged near the proposed one", "zero-point_energy_above_the_free_gas's_eV": 0.03, "gas's_wavenumbers_per_cm": [90, 100, 120, 150, 2500], "gas's_bonds_Å": [1.112], "nearest_contacts_Å": "N···O 2.90, N···O 2.94, N···O 3.01, N···O 3.06, N···O 3.07, N···Si 3.33", "gas's_Bader_charge": 0.0, "from_its_centre_to_the_untouched_film's_nearest_atom_Å": 2.82, "film's_largest_move_Å": "O 0.07", "film's_strain_energy_eV": 0.01, "film's_bonds_changed": "none", "gas's_atoms_from_its_centre_Å": "N -0.38 0.39 -0.11; N 0.38 -0.39 0.11", "film's_atoms_within_4_Å_of_that_centre": "O 0.08 1.00 2.69; O -0.50 -0.90 -2.75; O -2.28 -1.82 -0.90; O 2.85 0.87 -1.21; O 0.74 2.19 -2.31; Si 1.70 0.91 2.88; Si -1.91 -1.63 -2.49; O 2.61 1.66 1.77; Si 2.30 2.26 -1.85; O 2.17 -0.65 2.97; Si -1.27 1.37 3.51"}}, "barrier_to_diffusion_eV": {"r²SCAN+rVV10": 0.17, "rev-vdW-DF2": 0.24, "PBE0-D3(BJ)": 0.18, "r²SCAN": 0.16}, "the_step_across_that_top_in_r²SCAN+rVV10": {"gas's_move_Å": 6.7, "film's_largest_move_Å": 0.0, "smallest_ring_found_that_the_gas_passes_through": "Si₁₂CO₁₁", "top_above_the_minima_on_its_two_sides,_at_the_relaxations'_settings_eV": [0.18, 0.15]}}, "cell 3": {"search": "The potential tried 71 windows and relaxed 21 hops among 40 sites, in 16,917 force calls. The path repeats after 11.5 Å. DFT was run at 1 of its 3 tops, and at 0 of rival paths.", "highest_top": {"energy_above_the_free_gas_eV": {"r²SCAN+rVV10": 0.31, "rev-vdW-DF2": 0.46, "PBE0-D3(BJ)": 0.32, "r²SCAN": 0.56}, "r²SCAN+rVV10": {"it_is": "a converged saddle", "zero-point_energy_above_the_free_gas's_eV": 0.05, "gas's_wavenumbers_per_cm": [140, 170, 190, 240, 2500], "gas's_bonds_Å": [1.111], "nearest_contacts_Å": "N···O 2.56, N···O 2.63, N···O 2.70, N···O 2.92, N···O 3.00, N···Si 3.07", "gas's_Bader_charge": -0.01, "from_its_centre_to_the_untouched_film's_nearest_atom_Å": 2.44, "film's_largest_move_Å": "O 0.21", "film's_strain_energy_eV": 0.13, "film's_bonds_changed": "none", "gas's_atoms_from_its_centre_Å": "N 0.48 0.26 -0.10; N -0.48 -0.26 0.10", "film's_atoms_within_4_Å_of_that_centre": "O -0.74 1.11 -2.18; O 1.18 -2.30 0.73; O 0.66 1.08 2.39; O 0.24 -2.65 -1.58; O -2.02 1.45 1.90; Si 0.20 -3.25 -0.07; Si -0.73 1.74 2.85; O 2.64 -0.66 2.12; O -2.81 2.01 -0.52; Si 1.87 -2.08 2.13; Si -2.11 1.98 -2.01; Si -0.07 0.59 -3.58; O 1.44 0.02 -3.39; Si 2.07 0.58 3.00; O 0.60 -1.89 3.15; O -0.55 3.71 0.29; O -1.28 -3.52 0.53"}}, "barrier_to_diffusion_eV": {"r²SCAN+rVV10": 0.6, "rev-vdW-DF2": 0.75, "PBE0-D3(BJ)": 0.62, "r²SCAN": 0.63}, "the_step_across_that_top_in_r²SCAN+rVV10": {"gas's_move_Å": 5.5, "film's_largest_move_Å": 0.1, "smallest_ring_found_that_the_gas_passes_through": "Si₉O₉", "top_above_the_minima_on_its_two_sides,_at_the_relaxations'_settings_eV": [0.46, 0.6]}}, "cell 4": {"search": "The potential tried 71 windows and relaxed 10 hops among 34 sites, in 13,058 force calls. The path repeats after 11.8 Å. DFT was run at 1 of its 4 tops, and at 0 of rival paths.", "highest_top": {"energy_above_the_free_gas_eV": {"r²SCAN+rVV10": 0.79, "rev-vdW-DF2": 0.9, "PBE0-D3(BJ)": 0.85, "r²SCAN": 1.08}, "r²SCAN+rVV10": {"it_is": "a converged saddle", "zero-point_energy_above_the_free_gas's_eV": 0.06, "gas's_wavenumbers_per_cm": [190, 210, 260, 290, 2490], "gas's_bonds_Å": [1.112], "nearest_contacts_Å": "N···O 2.52, N···O 2.58, N···O 2.69, N···O 2.72, N···O 2.74, N···O 2.77", "gas's_Bader_charge": -0.02, "from_its_centre_to_the_untouched_film's_nearest_atom_Å": 2.31, "film's_largest_move_Å": "O 0.25", "film's_strain_energy_eV": 0.27, "film's_bonds_changed": "none", "gas's_atoms_from_its_centre_Å": "N -0.13 0.36 -0.41; N 0.13 -0.36 0.41", "film's_atoms_within_4_Å_of_that_centre": "O 2.47 0.27 -0.49; O -1.89 0.46 1.67; O -0.73 -2.38 -1.14; O 1.14 -1.16 -2.30; O -0.57 2.94 0.33; O -2.86 0.38 -0.90; O 0.57 1.11 2.75; Si 2.47 -1.10 -1.37; Si -0.41 -1.65 -2.57; Si -1.03 1.16 2.86; Si -3.10 0.81 0.61; O -1.67 -0.64 -2.93; O 2.85 -2.19 -0.18; O 2.94 1.66 1.62; Si 3.66 0.59 0.57; O 1.84 3.26 -0.67; Si -1.96 -3.37 -0.80; Si 2.14 1.43 3.04; Si -3.15 -0.01 -2.45"}}, "barrier_to_diffusion_eV": {"r²SCAN+rVV10": 1.09, "rev-vdW-DF2": 1.19, "PBE0-D3(BJ)": 1.16, "r²SCAN": 1.17}, "the_step_across_that_top_in_r²SCAN+rVV10": {"gas's_move_Å": 9.7, "film's_largest_move_Å": 0.0, "smallest_ring_found_that_the_gas_passes_through": "Si₇O₇", "top_above_the_minima_on_its_two_sides,_at_the_relaxations'_settings_eV": [1.06, 1.07]}}, "cell 5": {"search": "The potential tried 71 windows and relaxed 12 hops among 37 sites, in 13,199 force calls. The path repeats after 11.7 Å. DFT was run at 1 of its 4 tops, and at 0 of rival paths.", "highest_top": {"energy_above_the_free_gas_eV": {"r²SCAN+rVV10": 0.61, "rev-vdW-DF2": 0.78, "PBE0-D3(BJ)": 0.62, "r²SCAN": 0.86}, "r²SCAN+rVV10": {"it_is": "a converged saddle", "zero-point_energy_above_the_free_gas's_eV": 0.05, "gas's_wavenumbers_per_cm": [120, 140, 240, 290, 2480], "gas's_bonds_Å": [1.112], "nearest_contacts_Å": "N···O 2.56, N···O 2.57, N···O 2.78, N···Si 2.83, N···O 2.85, N···Si 2.95", "gas's_Bader_charge": 0.0, "from_its_centre_to_the_untouched_film's_nearest_atom_Å": 2.35, "film's_largest_move_Å": "O 0.19", "film's_strain_energy_eV": 0.19, "film's_bonds_changed": "none", "gas's_atoms_from_its_centre_Å": "N -0.16 -0.50 0.20; N 0.16 0.50 -0.20", "film's_atoms_within_4_Å_of_that_centre": "O 2.34 -0.85 -0.38; O -2.29 0.99 0.36; O 0.42 -0.92 -2.57; Si -1.85 0.98 1.92; O -0.37 1.43 2.45; Si 1.80 -1.40 -1.82; O 1.70 -0.01 2.64; O -2.18 -0.47 2.55; O 1.31 -2.92 -1.53; O 1.94 2.58 1.75; Si 0.59 0.74 3.56; Si 3.82 -0.82 0.34"}}, "barrier_to_diffusion_eV": {"r²SCAN+rVV10": 0.92, "rev-vdW-DF2": 1.09, "PBE0-D3(BJ)": 0.94, "r²SCAN": 0.95}, "the_step_across_that_top_in_r²SCAN+rVV10": {"gas's_move_Å": 6.2, "film's_largest_move_Å": 0.1, "smallest_ring_found_that_the_gas_passes_through": "Si₁₀CO₉", "top_above_the_minima_on_its_two_sides,_at_the_relaxations'_settings_eV": [0.93, 0.94]}}}, "notes_on_the_results": {"doubts": ["The gas broke up or bonded to the film in 20 of the learned potential's 772 relaxations to a site. Those runs are left out. Many starts force it into tight places, so that share isn't a likelihood. Such a reaction could hold it more tightly, or carry it through in another form. A path also has to go round any hop in which it reacts, which can make the barrier far higher."]}, "run_times": ["r²SCAN+rVV10 relaxation and vibrations of the free gas, in VASP (2 atoms): 443 s on 16 vCPUs (Intel Xeon).", "single points in r²SCAN+rVV10, then rev-vdW-DF2, then r²SCAN, then PBE0-D3(BJ), in VASP, 16 runs (2 to 118 atoms): 156 to 2,131 s each on 16 vCPUs (AMD EPYC, Intel Xeon).", "r²SCAN+rVV10 relaxation of the film alone, in VASP, 6 runs (116 atoms): 166 to 425 s each on 16 vCPUs (AMD EPYC, Intel Xeon).", "the search for sites and paths with the learned potential PET-MAD-S 1.6, 5 runs (118 atoms): 2,603 to 4,522 s each on 16 vCPUs (AMD EPYC).", "r²SCAN+rVV10 relaxation of the gas at a site, in VASP, 20 runs (118 atoms): 249 to 1,422 s each on 16 vCPUs (AMD EPYC, Intel Xeon).", "r²SCAN+rVV10 search for the saddle at a top, in VASP, 8 runs (118 atoms): 460 to 2,534 s each on 16 vCPUs (AMD EPYC, Intel Xeon).", "r²SCAN+rVV10 relaxations from both sides of the highest top, in VASP, 5 runs (118 atoms): 1,768 to 2,551 s each on 16 vCPUs (AMD EPYC, Intel Xeon).", "single points in r²SCAN+rVV10, in VASP, 10 runs (116 atoms): 256 to 457 s each on 16 vCPUs (AMD EPYC, Intel Xeon).", "r²SCAN+rVV10 vibrations of the gas in the held film, in VASP, 10 runs (118 atoms): 751 to 1,335 s each on 16 vCPUs (AMD EPYC, Intel Xeon)."]}